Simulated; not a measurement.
{"formula": "Sr2Hf3O8", "space_group": "C2/m", "property": "point defect", "of": {"defect": "O vacancy", "site": ["O", "4i", 0.3969, 0, 0.5445]}, "method": {"name": "HSE06 supercell at one k-point, with the atoms held where r²SCAN left them after a search in PBEsol, and corrected for its size", "program": "VASP 6.6.1, with our DFT code for the band gap and the permittivities, and pydefect 0.10.1 for the correction", "known_error": "Seven anion vacancies' levels were 0.5 eV from measured ones on average."}, "notes": ["VASP then ran HSE06 on three of the defect's structures and on the perfect cell, with the atoms held. Those are the states that were stable in r²SCAN or might become so, and the hybrid hasn't tested any other charge. The valence-band top is the perfect cell's highest level, moved by r²SCAN's step from its k-point to the true top, and the gap of 6.0 eV is HSE06's by our DFT code. These values leave out spin–orbit coupling, which hardly changes the ground state's gap.", "The remaining notes are on the crystal's structure and ground state.", "The gap in r²SCAN is typically 20 to 30% too narrow, by our tests."], "caution": "Some of these results are doubtful; see the notes after them.", "structure": {"cell": {"a": 11.859, "b": 6.515, "c": 5.451, "beta": 110.71}, "sites": [["Sr", "4i", 0.2798, 0, 0.8409], ["Hf", "2a", 0, 0, 0], ["Hf", "4h", 0, 0.2629, 0.5], ["O", "4i", 0.0961, 0, 0.4071], ["O", "4i", 0.3969, 0, 0.5445], ["O", "8j", 0.1027, 0.2169, 0.8912]], "relaxed_in": "r²SCAN", "starting_structure": "a calculated one from the Alexandria database"}, "values": {"host_band_gap_eV": 5.95, "stable_charges": [2, 1, 0], "further_charges_may_be_stable": true, "transition_levels": [{"charges": "+2/+1", "above_valence_band_eV": 3.43, "below_conduction_band_eV": 2.52}, {"charges": "+1/0", "above_valence_band_eV": 4.3, "below_conduction_band_eV": 1.65}]}, "ground_state": {"method": "r²SCAN", "program": "our DFT code", "energy_above_hull_meV_per_atom": 69, "magnetic_order": "none"}, "notes_on_the_results": {"notes": ["Charges from +2 to 0 were calculated, in a supercell of 65 atoms whose images lie 9.9 Å apart. There, at one mean-value k-point, away from Γ, VASP relaxed eight defect structures with PBEsol, and then, with r²SCAN, the best at each charge that the defect held. A relaxation stops, often at its first step in the second functional, once it is predicted to gain under 4 meV more in the first or 8 meV in the second, and that gain is counted. One that runs out of steps may have up to 50 meV left. The size correction (after Kumagai and Oba) uses a static permittivity of 9.4 to 17.6 by axis. Of three sites it is on the one that is lowest at a charge of +2, by 0.01 and 0.26 eV in PBEsol. Its other charges were started only there, and on another site its levels may differ.", "As the Fermi level rises through the gap, the defect's charge goes from +2 to +1, then 0. (+2/+1) lies 3.43 eV above the valence-band top and 2.52 eV below the conduction-band bottom. (+1/0) lies 4.30 eV above the valence-band top and 1.65 eV below the conduction-band bottom. No negative state was found to be stable in the gap.", "Counting from the valence-band top, the study from r²SCAN's energies, in the same gap, has (+2/+1) at 3.32 eV; (+1/0) at 4.29 eV.", "At a charge of +2, its 2 nearest Hf (at first 2.04 Å away) move about 0.3 Å outwards, and its nearest Sr (at first 2.47 Å away) moves about 0.3 Å outwards. At a charge of +1, with one unpaired electron and 63% of the atoms' spin on two Hf, its 2 nearest Hf (at first 2.04 Å away) move about 0.15 Å outwards, and its nearest Sr (at first 2.47 Å away) moves about 0.05 Å outwards. At a charge of 0, its 2 nearest Hf (at first 2.04 Å away) move about 0.1 Å outwards, and its nearest Sr (at first 2.47 Å away) moves about 0.05 Å inwards.", "No run was made at a negative charge, since the search stops where PBEsol shows no level of the defect's own for more electrons, so such a state isn't ruled out.", "HSE06 often makes so wide a gap too narrow, by a few tenths of an eV or, in the widest, by over 2 eV, so levels may lie further from one edge or both than is given, and one just inside the true gap may be missed."]}, "run_times": {"this_property": ["Our DFT code, r²SCAN single point (13 atoms, 48 k-points): 8 s on 4 vCPUs (Intel Xeon 6975P-C).", "Our DFT code, HSE06 single point with band energies (13 atoms, 30 k-points, bands at 5 k-points): 40 s on 16 vCPUs (AMD EPYC).", "Our DFT code, r²SCAN single point with band energies (13 atoms, 135 k-points, bands at 4 k-points): 20 s on 4 vCPUs (Intel Xeon 6975P-C).", "Our DFT code, r²SCAN DFPT Γ-point phonons, permittivity and Born charges with their ground state (13 atoms, 48 k-points, further k-points of its own for the field's response): 5 s on one H100 GPU.", "pydefect, finite-size charge corrections, 10 runs: 2 to 3 s each on 4 vCPUs, summing to 25 s.", "Its runs, timed or not, include those on the perfect crystal, and the semilocal search for the defect's structures."]}}